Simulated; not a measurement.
{"formula": "CsHgNpTe3", "space_group": "Cmcm", "property": "magnetic ground state among collinear orders", "method": {"name": "r²SCAN+rVV10", "program": "dft", "known_error": "On compounds of Ce, Yb and the actinides in our tests, it told rightly whether a magnet has a net moment or is an antiferromagnet in 29 of 41, and gave moments to 30 of 43 that have no magnetic order."}, "notes": ["The moments are spins alone, and a site's is that within a sphere whose radius is about 0.4 of its atom's shortest bond.", "The values with spin–orbit coupling rest on a further run, with no atom moved and the spins started along c. All the others leave it out. A small change in an actinide's spin doesn't show that the coupling matters little.", "A partly filled 5f shell has several states in r²SCAN, and a calculation can end in one that is up to 0.1 eV per atom above the lowest, with another gap and another ranking of the magnetic orders.", "The moments on neptunium are the spins alone, without the orbital moment, which opposes the spin and is usually as large or larger. The real moments on neptunium, and their order, may be quite different, or they may vanish.", "The ground state's two gaps alone don't show whether spin–orbit coupling has inverted the bands.", "With moments on an open 5f shell, the gap in r²SCAN+rVV10 was typically one to two thirds of HSE06's in our tests, both without spin–orbit coupling, which may narrow them.", "With spin–orbit coupling a gap in r²SCAN+rVV10 is usually too narrow, unless the bands are inverted, so it needn't be nearer the real one than the gap without."], "caution": "Some of these results are doubtful; see the notes after them.", "structure": {"cell": {"a": 4.578, "b": 16.619, "c": 11.929}, "sites": [["Cs", "4c", 0, 0.251, 0.25], ["Hg", "4c", 0, 0.5441, 0.25], ["Np", "4a", 0, 0, 0], ["Te", "4c", 0, 0.9344, 0.25], ["Te", "8f", 0, 0.3715, 0.5476]], "relaxed_in": "r²SCAN+rVV10", "starting_structure": "a calculated one from the Open Quantum Materials Database"}, "values": {"magnetic_order": "ferromagnetic", "kind_of_order_is_decided_in_this_method": false, "net_moment_μB_per_formula_unit": 4.0, "magnetisation_T": 0.21, "site_moments_μB": {"Np": 3.86}, "with_spin_orbit": {"sizes_of_spin_moments_μB": {"Np": 3.72}, "net_spin_moment_μB_per_formula_unit": 3.88}, "without_it_on_the_same_k_points": {"sizes_of_spin_moments_μB": {"Np": 3.86}, "net_spin_moment_μB_per_formula_unit": 4.0}, "list_of_orders": [{"order": "spins opposed in none of the Np–Np pairs at 4.58 Å, none at 5.96 Å and all at 8.62 Å", "energy_meV_per_magnetic_atom": -0.5}, {"order": "parallel spins", "energy_meV_per_magnetic_atom": 0}, {"order": "spins opposed in none of the Np–Np pairs at 4.58 Å, half at 5.96 Å and none at 8.62 Å", "energy_meV_per_magnetic_atom": 1.2}, {"order": "spins opposed in none of the Np–Np pairs at 4.58 Å, half at 5.96 Å and all at 8.62 Å", "energy_meV_per_magnetic_atom": 1.3}, {"order": "spins opposed in all of the Np–Np pairs at 4.58 Å, none at 5.96 Å and half at 8.62 Å", "energy_meV_per_magnetic_atom": 4.3}]}, "ground_state": {"method": "r²SCAN+rVV10", "program": "dft", "energy_above_hull_meV_per_atom": 0}, "notes_on_the_results": {"notes": ["By their coarse meshes of k-points, the list's energies can be several meV off.", "The magnetic order is undecided, since the lowest states are too close to rank with confidence. One of them has opposed spins and no net moment, and the values are for another.", "This is the lowest state found from ten collinear starts. The list's distances and energies, per Np, are from rougher runs with fewer k-points, on the structure relaxed from parallel spins. With the full k-points, and relaxed only where that promised a gain, the best other state lies within 0.1 meV per Np of it. The gap depends on the order: in r²SCAN+rVV10 and on the same k-points, another state, with opposed spins and no net moment, has a gap that is 0.07 eV wider. In the rougher runs, an opposed order at +3.2 meV per Np has a gap in r²SCAN+rVV10 that is 0.30 eV wider than parallel spins'. The list leaves out further states, from +2.9 up."]}}